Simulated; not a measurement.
{"formula": "La5Al2Sn5", "space_group": "C2/m", "property": "plasma frequency and Fermi velocity", "method": {"name": "r²SCAN", "program": "The DFT code and BoltzTraP2 26.3.1", "known_error": "In our tests on 28 metals, its plasma frequencies missed the measured ones by 13% in the median and were mostly too high, most of all in the magnets Fe and FeSn, at 1.7 and 2.6 times the measured."}, "notes": ["BoltzTraP2 interpolated the bands from 1224 irreducible k-points. The sums over the Fermi surface are at 300 K, without spin–orbit coupling. The plasma frequency is Drude's, unscreened. All electrons are taken to have one mean free path λ, which isn't calculated. Correlations that make electrons heavier are left out."], "values": {"plasma_frequency_eV": 2.23, "rms_fermi_velocity_1e5_m_per_s": 3.59, "resistivity_times_mean_free_path_1e-16_ohm_m2": 38.0, "lowest_plasma_frequency_eV": 2.06, "highest_plasma_frequency_eV": 2.43, "resistivity_times_mean_free_path_along_best_axis_1e-16_ohm_m2": 31.9, "resistivity_times_mean_free_path_along_worst_axis_1e-16_ohm_m2": 43.1}, "structure": {"cell": {"a": 16.416, "b": 4.558, "c": 12.559, "beta": 130.48}, "sites": [["La", "2a", 0, 0, 0], ["La", "4i", 0.1088, 0, 0.4231], ["La", "4i", 0.1978, 0, 0.827], ["Al", "4i", 0.3586, 0, 0.7419], ["Sn", "2d", 0, 0.5, 0.5], ["Sn", "4i", 0.2528, 0, 0.3161], ["Sn", "4i", 0.4358, 0, 0.1435]], "relaxed_in": "r²SCAN", "starting_structure": "a calculated one from the Alexandria database"}, "ground_state": {"method": "r²SCAN", "program": "dft", "energy_above_hull_meV_per_atom": 29, "magnetic_order": "none"}, "notes_on_the_results": {"notes": ["The plasma frequency is 2.43 eV at 2° from c, 2.19 along b and 2.06 at 2° from the normal to the bc plane, with a root mean square of 2.23. On their own k-mesh, these sums have 0.44 states per eV and atom at the Fermi level.", "The resistivity times λ is 31.9 × 10⁻¹⁶ Ω m² at 4° from c, 40.8 along b and 43.1 at 4° from the normal to the bc plane, with a harmonic mean of 38.0."]}, "run_times": {"this_property": ["r²SCAN single point with band energies, 7 runs (12 atoms, 144 k-points): from 18 s (bands at 69 k-points) to 64 s (bands at 1,224 k-points) on 16 vCPUs (AMD EPYC), summing to 3.6 min.", "BoltzTraP2, band interpolation and Boltzmann transport, 4 runs (12 atoms, 6 bands): from 3 s (69 irreducible k-points) to 6 s (1,224 irreducible k-points) on 4 vCPUs (AMD EPYC), summing to 15 s.", "Together these used 58 vCPU-minutes."]}}